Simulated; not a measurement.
{"formula": "BaPdSi", "space_group": "P2_13", "property": "phonon-limited electrical resistivity", "method": {"name": "Harmonic phonons and their coupling to the electrons by linear response in r²SCAN, without spin–orbit coupling, and then the Boltzmann equation, whose result our own script scales to the converged plasma energy", "program": "dft", "known_error": "In our tests it gave 0.35 to 1.6 times the measured resistivities of 37 compounds, and typically 0.85 times."}, "notes": ["The mesh of phonons stands for a supercell 12 Å wide. The electrons' smearing of 0.4 eV, with which the phonons were calculated, can hide a weak charge-density wave. For the sums over the Fermi surface, the phonons and their coupling were interpolated onto a much denser mesh.", "The wire is a square one along an edge of the cubic cell, whose walls scatter every electron diffusely. Wires in other directions may differ: in our two tests on cubic metals, they gave up to 7% more in NiAl, and about twice as much in ReO₃.", "In our tests on 20 superconductors, λ in r²SCAN was typically 1.5 times the value inferred from experiment."], "caution": "Some of these results are doubtful; see the notes after them.", "values": {"resistivity_300K_microohm_cm": 39, "resistivity_rise_300K_percent_per_K": 0.37, "resistivity_77K_microohm_cm": 6.1, "resistivity_of_8nm_wire_along_best_of_three_axes_300K_microohm_cm": 89, "current_weighted_mean_free_path_300K_nm": 12, "drude_lifetime_300K_fs": 25, "electronic_thermal_conductivity_by_wiedemann_franz_300K_W_per_m_K": 19, "plasma_energy_eV": 2.2, "root_mean_square_fermi_speed_1e6_m_per_s": 0.47, "states_of_both_spins_at_fermi_level_per_eV_per_atom": 0.22, "electron_phonon_coupling_lambda": 0.18, "transport_electron_phonon_coupling": 0.17, "phonon_energy_below_which_half_of_the_transport_coupling_lies_meV": 14, "phonon_energy_below_which_half_of_the_resistivity_at_77K_lies_meV": 10}, "structure": {"cell": {"a": 6.702}, "sites": [["Ba", "4a", 0.1132, 0.1132, 0.1132], ["Pd", "4a", 0.845, 0.845, 0.845], ["Si", "4a", 0.4047, 0.4047, 0.4047]], "relaxed_in": "r²SCAN", "starting_structure": "a calculated one from the Materials Project"}, "ground_state": {"method": "r²SCAN", "program": "dft", "energy_above_hull_meV_per_atom": 0, "magnetic_order": "none"}, "notes_on_the_results": {"notes": ["In μΩ cm, the resistivity is 1207 times the transport coupling, λ_tr, over the square of the plasma energy in eV, times 0.94 for how fully 300 K excites the phonons, and times 1.00 for the rest: the current favours the states that scatter least, and the bands change within kT of the Fermi level. The rise with temperature and the value at 77 K are by Ziman's formula, which at 77 K lay 10 to 80% above the full Boltzmann equation in our tests.", "The mean free path isn't scaled to the converged plasma energy, and its convergence with the mesh for the Fermi surface wasn't checked. With an eighth of the points on the mesh for the Fermi surface, the resistivity comes out within 1%, and the wire's differs by under 1%. The full mesh's density of states is within 3% of the converged one. The phonons' own mesh wasn't refined. At q = (0.5, 0, 0) and q = (0.5, 0.5, 0.5) in the reciprocal axes of the cell that is given, where a distortion would double the primitive cell, the phonons are merely interpolated, so an instability there could be missed.", "The remaining notes are on the crystal's structure and ground state.", "Learned potentials relaxed some other structures of this formula and put them higher, and DFT didn't calculate them, so one may still be lower."]}, "run_times": {"this_property": ["r²SCAN single point, 2 runs (12 atoms): 19 s (32 k-points) and 45 s (432 k-points) on 4 vCPUs.", "r²SCAN relaxation (12 atoms, 128 k-points, 2 steps): 18 s on 4 vCPUs (Intel Xeon Platinum 8375C).", "r²SCAN DFPT electron–phonon coupling with its ground state, Boltzmann resistivity and Eliashberg equations (12 atoms, 108 k-points, 4-point q-mesh, 2,048-point fine k- and q-mesh): 39 min on 60 vCPUs (Intel Xeon).", "Together these used 39 vCPU-hours."]}}